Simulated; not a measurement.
{"series": "A free film of ZrO2 with faces that come from the fluorite cube's {110}, 8 layers of cations thick, at -1.5% biaxial strain, bare", "what_changes": "the phase and its face", "about": "These values are gathered from the members' own records, and the series may have further members that aren't given here. A pair of members is compared in the methods that have both. The methods disagree on it if two put it in opposite orders, each by more than any stated margin, and it's otherwise too close to tell if one is within that margin. Signs are counted likewise. A percentage is null where the mean size is within the margin. Agreement between methods doesn't show that they're right.", "quantities": [{"quantity": "the mean surface energy of its two faces, in J/m²", "methods_and_checks": ["Single points, in VASP unless another code is named, on r²SCAN+rVV10 structures that the learned potential PET-MAD searched, at 0 K with static nuclei. One-shot HSE06 is HSE06's energy and levels on r²SCAN+rVV10's orbitals, without self-consistency. r²SCAN+rVV10's bare surface energies, as means over Wulff shapes, against 17 measured on oxides, nearly all by calorimetry on powders: 28% off on average (our mark is 25%), and 7 are too large in size; the changes between them are 79% off (mark 50%), and 37 of 49 go the right way. This missed our marks. The measurements disagree too: monoclinic ZrO2 has 3.45 J/m² by its heat of solution (Radha et al., 2009), and 1.93 by that of adsorbing water (Drazin and Castro, 2015). r²SCAN+rVV10's shifts of the outer atoms, against 18 from diffraction on TiO2, Al2O3, MgO and ZnO: 64% off on average (our mark is 40%), and 12 are too large in size; 16 of 18 have the right sign. This missed our marks. A search with twice the effort, from another seed, found a lower form, by over 0.02 J/m², in 0 of 40 bare films that keep their phase. The largest gain was 0.00 J/m², or 0% of their mean surface energy. The records give the forms so found, but a film with no such start may have missed as much."], "members": [{"member": "monoclinic (P2₁/c), (-101)", "r²SCAN+rVV10": 1.684, "r²SCAN": 1.449, "PBEsol": 1.383, "LDA": 1.636, "one-shot HSE06": 1.341, "HSE06": 1.34}, {"member": "monoclinic (P2₁/c), (011)", "r²SCAN+rVV10": 1.817, "r²SCAN": 1.591, "PBEsol": 1.508, "LDA": 1.764, "one-shot HSE06": 1.502, "HSE06": 1.502}, {"member": "monoclinic (P2₁/c), (110)", "r²SCAN+rVV10": 1.794, "r²SCAN": 1.562, "PBEsol": 1.433, "LDA": 1.626, "one-shot HSE06": 1.427, "HSE06": 1.424}, {"member": "polar orthorhombic (Pca2₁), (011)", "note": "A film that we count as having left this phase is 0.57 J/m² lower in r²SCAN+rVV10. Its faces have over 11 μC/cm² of uncancelled charge. Any faces with which it leaves its phase are passed over, so its faces needn't be those that it has at other thicknesses."}, {"member": "polar orthorhombic (Pca2₁), (101)", "note": "A film that we count as having left this phase is 0.17 J/m² lower in r²SCAN+rVV10. Its faces have over 11 μC/cm² of uncancelled charge. Any faces with which it leaves its phase are passed over, so its faces needn't be those that it has at other thicknesses."}, {"member": "polar orthorhombic (Pca2₁), (110)", "r²SCAN+rVV10": 1.969, "r²SCAN": 1.73, "PBEsol": 1.598, "LDA": 1.799, "one-shot HSE06": 1.602, "HSE06": 1.599}, {"member": "tetragonal (P4₂/nmc), (100)", "note": "It has left its phase, as it was cut."}, {"member": "tetragonal (P4₂/nmc), (112)", "r²SCAN+rVV10": 1.899, "r²SCAN": 1.65, "PBEsol": 1.557, "LDA": 1.822, "one-shot HSE06": 1.544, "HSE06": 1.543}], "agreement": {"margin": 0.02, "all methods": {"on_each_member's_sign": {"agree": 5, "disagree": 0}, "on_each_pair's_order": {"agree": 8, "disagree": 1, "too_close_to_tell": 1}}, "r²SCAN against r²SCAN+rVV10": {"on_each_member's_sign": {"agree": 5, "disagree": 0}, "on_each_pair's_order": {"agree": 10, "disagree": 0}, "mean_difference": -0.236, "mean_absolute_difference_as_percent_of_the_mean_size": 12.9, "mean_absolute_difference_in_changes_between_members_as_percent_of_their_mean_size": 7.9}, "PBEsol against r²SCAN+rVV10": {"on_each_member's_sign": {"agree": 5, "disagree": 0}, "on_each_pair's_order": {"agree": 10, "disagree": 0}, "mean_difference": -0.337, "mean_absolute_difference_as_percent_of_the_mean_size": 18.4, "mean_absolute_difference_in_changes_between_members_as_percent_of_their_mean_size": 28.4}, "LDA against r²SCAN+rVV10": {"on_each_member's_sign": {"agree": 5, "disagree": 0}, "on_each_pair's_order": {"agree": 8, "disagree": 1, "too_close_to_tell": 1}, "mean_difference": -0.103, "mean_absolute_difference_as_percent_of_the_mean_size": 5.6, "mean_absolute_difference_in_changes_between_members_as_percent_of_their_mean_size": 53.2}, "one-shot HSE06 against r²SCAN+rVV10": {"on_each_member's_sign": {"agree": 5, "disagree": 0}, "on_each_pair's_order": {"agree": 10, "disagree": 0}, "mean_difference": -0.349, "mean_absolute_difference_as_percent_of_the_mean_size": 19.1, "mean_absolute_difference_in_changes_between_members_as_percent_of_their_mean_size": 19.0}, "HSE06 against r²SCAN+rVV10": {"on_each_member's_sign": {"agree": 5, "disagree": 0}, "on_each_pair's_order": {"agree": 10, "disagree": 0}, "mean_difference": -0.351, "mean_absolute_difference_as_percent_of_the_mean_size": 19.2, "mean_absolute_difference_in_changes_between_members_as_percent_of_their_mean_size": 20.1}}}, {"quantity": "the film's energy over the compound's usual crystal, in meV per cation", "methods_and_checks": ["Single points, in VASP unless another code is named, on r²SCAN+rVV10 structures that the learned potential PET-MAD searched, at 0 K with static nuclei. One-shot HSE06 is HSE06's energy and levels on r²SCAN+rVV10's orbitals, without self-consistency. r²SCAN+rVV10's bare surface energies, as means over Wulff shapes, against 17 measured on oxides, nearly all by calorimetry on powders: 28% off on average (our mark is 25%), and 7 are too large in size; the changes between them are 79% off (mark 50%), and 37 of 49 go the right way. This missed our marks. The measurements disagree too: monoclinic ZrO2 has 3.45 J/m² by its heat of solution (Radha et al., 2009), and 1.93 by that of adsorbing water (Drazin and Castro, 2015). r²SCAN+rVV10's shifts of the outer atoms, against 18 from diffraction on TiO2, Al2O3, MgO and ZnO: 64% off on average (our mark is 40%), and 12 are too large in size; 16 of 18 have the right sign. This missed our marks. A search with twice the effort, from another seed, found a lower form, by over 0.02 J/m², in 0 of 40 bare films that keep their phase. The largest gain was 0.00 J/m², or 0% of their mean surface energy. The records give the forms so found, but a film with no such start may have missed as much."], "members": [{"member": "monoclinic (P2₁/c), (-101)", "r²SCAN+rVV10": 467.8, "r²SCAN": 406.2, "PBEsol": 376.8, "LDA": 431.2, "one-shot HSE06": 367.2, "HSE06": 366.5}, {"member": "monoclinic (P2₁/c), (011)", "r²SCAN+rVV10": 537.0, "r²SCAN": 479.2, "PBEsol": 444.8, "LDA": 503.4, "one-shot HSE06": 450.0, "HSE06": 450.3}, {"member": "monoclinic (P2₁/c), (110)", "r²SCAN+rVV10": 538.7, "r²SCAN": 479.0, "PBEsol": 430.5, "LDA": 470.9, "one-shot HSE06": 435.2, "HSE06": 434.7}, {"member": "polar orthorhombic (Pca2₁), (011)", "note": "A film that we count as having left this phase is 0.57 J/m² lower in r²SCAN+rVV10. Its faces have over 11 μC/cm² of uncancelled charge. Any faces with which it leaves its phase are passed over, so its faces needn't be those that it has at other thicknesses.", "r²SCAN+rVV10": 653.8, "r²SCAN": 601.1, "PBEsol": 561.9, "LDA": 607.4, "one-shot HSE06": 569.0, "HSE06": 568.9}, {"member": "polar orthorhombic (Pca2₁), (101)", "note": "A film that we count as having left this phase is 0.17 J/m² lower in r²SCAN+rVV10. Its faces have over 11 μC/cm² of uncancelled charge. Any faces with which it leaves its phase are passed over, so its faces needn't be those that it has at other thicknesses.", "r²SCAN+rVV10": 663.4, "r²SCAN": 613.7, "PBEsol": 574.4, "LDA": 617.5, "one-shot HSE06": 587.6, "HSE06": 587.3}, {"member": "polar orthorhombic (Pca2₁), (110)", "r²SCAN+rVV10": 609.3, "r²SCAN": 563.8, "PBEsol": 515.0, "LDA": 540.2, "one-shot HSE06": 531.8, "HSE06": 531.4}, {"member": "tetragonal (P4₂/nmc), (100)", "note": "It has left its phase, as it was cut.", "r²SCAN+rVV10": 527.0, "r²SCAN": 473.9, "PBEsol": 427.6, "LDA": 464.7, "one-shot HSE06": 442.5, "HSE06": 440.9}, {"member": "tetragonal (P4₂/nmc), (112)", "r²SCAN+rVV10": 608.1, "r²SCAN": 561.1, "PBEsol": 523.3, "LDA": 559.9, "one-shot HSE06": 540.1, "HSE06": 538.5}], "agreement": {"margin": 3.0, "all methods": {"on_each_member's_sign": {"agree": 8, "disagree": 0}, "on_each_pair's_order": {"agree": 25, "disagree": 1, "too_close_to_tell": 2}}, "r²SCAN against r²SCAN+rVV10": {"on_each_member's_sign": {"agree": 8, "disagree": 0}, "on_each_pair's_order": {"agree": 26, "disagree": 0, "too_close_to_tell": 2}, "mean_difference": -53.4, "mean_absolute_difference_as_percent_of_the_mean_size": 9.3, "mean_absolute_difference_in_changes_between_members_as_percent_of_their_mean_size": 8.8}, "PBEsol against r²SCAN+rVV10": {"on_each_member's_sign": {"agree": 8, "disagree": 0}, "on_each_pair's_order": {"agree": 25, "disagree": 0, "too_close_to_tell": 3}, "mean_difference": -93.8, "mean_absolute_difference_as_percent_of_the_mean_size": 16.3, "mean_absolute_difference_in_changes_between_members_as_percent_of_their_mean_size": 9.9}, "LDA against r²SCAN+rVV10": {"on_each_member's_sign": {"agree": 8, "disagree": 0}, "on_each_pair's_order": {"agree": 26, "disagree": 0, "too_close_to_tell": 2}, "mean_difference": -51.2, "mean_absolute_difference_as_percent_of_the_mean_size": 8.9, "mean_absolute_difference_in_changes_between_members_as_percent_of_their_mean_size": 19.9}, "one-shot HSE06 against r²SCAN+rVV10": {"on_each_member's_sign": {"agree": 8, "disagree": 0}, "on_each_pair's_order": {"agree": 25, "disagree": 1, "too_close_to_tell": 2}, "mean_difference": -85.2, "mean_absolute_difference_as_percent_of_the_mean_size": 14.8, "mean_absolute_difference_in_changes_between_members_as_percent_of_their_mean_size": 17.5}, "HSE06 against r²SCAN+rVV10": {"on_each_member's_sign": {"agree": 8, "disagree": 0}, "on_each_pair's_order": {"agree": 25, "disagree": 1, "too_close_to_tell": 2}, "mean_difference": -85.8, "mean_absolute_difference_as_percent_of_the_mean_size": 14.9, "mean_absolute_difference_in_changes_between_members_as_percent_of_their_mean_size": 17.2}}}, {"quantity": "the film's gap, in eV", "methods_and_checks": ["Single points, in VASP unless another code is named, on r²SCAN+rVV10 structures that the learned potential PET-MAD searched, at 0 K with static nuclei. One-shot HSE06 is HSE06's energy and levels on r²SCAN+rVV10's orbitals, without self-consistency. The crystals' ionisation energies in HSE06, one-shot or self-consistent, against 9 from photoemission on oxides and GaN: 7% off on average (our mark is 10%), and 3 are too large in size; the changes between them are 71% off (mark 50%), and 24 of 27 go the right way. This missed our marks. A search with twice the effort, from another seed, found a lower form, by over 0.02 J/m², in 0 of 40 bare films that keep their phase. The largest gain was 0.00 J/m², or 0% of their mean surface energy. The records give the forms so found, but a film with no such start may have missed as much. One-shot gaps are wider than self-consistent ones by 10% in TiO2, 32% in CeO2, and within 5% of them in our other compounds that had both."], "members": [{"member": "monoclinic (P2₁/c), (-101)", "r²SCAN+rVV10": 4.04, "one-shot HSE06": 5.24, "HSE06": 5.15}, {"member": "monoclinic (P2₁/c), (011)", "r²SCAN+rVV10": 4.21, "one-shot HSE06": 5.41, "HSE06": 5.32}, {"member": "monoclinic (P2₁/c), (110)", "r²SCAN+rVV10": 4.14, "one-shot HSE06": 5.3, "HSE06": 5.17}, {"member": "polar orthorhombic (Pca2₁), (011)", "note": "A film that we count as having left this phase is 0.57 J/m² lower in r²SCAN+rVV10. Its faces have over 11 μC/cm² of uncancelled charge. Any faces with which it leaves its phase are passed over, so its faces needn't be those that it has at other thicknesses.", "r²SCAN+rVV10": 2.71, "one-shot HSE06": 3.91, "HSE06": 3.62}, {"member": "polar orthorhombic (Pca2₁), (101)", "note": "A film that we count as having left this phase is 0.17 J/m² lower in r²SCAN+rVV10. Its faces have over 11 μC/cm² of uncancelled charge. Any faces with which it leaves its phase are passed over, so its faces needn't be those that it has at other thicknesses.", "r²SCAN+rVV10": 2.62, "one-shot HSE06": 3.8, "HSE06": 3.61}, {"member": "polar orthorhombic (Pca2₁), (110)", "r²SCAN+rVV10": 3.89, "one-shot HSE06": 5.08, "HSE06": 4.97}, {"member": "tetragonal (P4₂/nmc), (100)", "note": "It has left its phase, as it was cut.", "r²SCAN+rVV10": 3.88, "one-shot HSE06": 5.06, "HSE06": 4.96}, {"member": "tetragonal (P4₂/nmc), (112)", "r²SCAN+rVV10": 3.67, "one-shot HSE06": 4.89, "HSE06": 4.78}], "agreement": {"margin": 0.05, "all methods": {"on_each_member's_sign": {"agree": 8, "disagree": 0}, "on_each_pair's_order": {"agree": 25, "disagree": 0, "too_close_to_tell": 3}}, "one-shot HSE06 against r²SCAN+rVV10": {"on_each_member's_sign": {"agree": 8, "disagree": 0}, "on_each_pair's_order": {"agree": 27, "disagree": 0, "too_close_to_tell": 1}, "mean_difference": 1.19, "mean_absolute_difference_as_percent_of_the_mean_size": 32.7, "mean_absolute_difference_in_changes_between_members_as_percent_of_their_mean_size": 3.0}, "HSE06 against r²SCAN+rVV10": {"on_each_member's_sign": {"agree": 8, "disagree": 0}, "on_each_pair's_order": {"agree": 25, "disagree": 0, "too_close_to_tell": 3}, "mean_difference": 1.05, "mean_absolute_difference_as_percent_of_the_mean_size": 28.9, "mean_absolute_difference_in_changes_between_members_as_percent_of_their_mean_size": 11.5}}}, {"quantity": "the crystal's ionisation energy through the film's faces, as their mean, in eV", "methods_and_checks": ["Single points, in VASP unless another code is named, on r²SCAN+rVV10 structures that the learned potential PET-MAD searched, at 0 K with static nuclei. One-shot HSE06 is HSE06's energy and levels on r²SCAN+rVV10's orbitals, without self-consistency. The crystals' ionisation energies in HSE06, one-shot or self-consistent, against 9 from photoemission on oxides and GaN: 7% off on average (our mark is 10%), and 3 are too large in size; the changes between them are 71% off (mark 50%), and 24 of 27 go the right way. This missed our marks. A search with twice the effort, from another seed, found a lower form, by over 0.02 J/m², in 0 of 40 bare films that keep their phase. The largest gain was 0.00 J/m², or 0% of their mean surface energy. The records give the forms so found, but a film with no such start may have missed as much. One-shot gaps are wider than self-consistent ones by 10% in TiO2, 32% in CeO2, and within 5% of them in our other compounds that had both."], "members": [{"member": "monoclinic (P2₁/c), (-101)", "r²SCAN+rVV10": 6.79, "one-shot HSE06": 7.52, "HSE06": 7.47}, {"member": "monoclinic (P2₁/c), (011)", "r²SCAN+rVV10": 7.27, "one-shot HSE06": 8.01, "HSE06": 7.97}, {"member": "monoclinic (P2₁/c), (110)", "r²SCAN+rVV10": 6.19, "one-shot HSE06": 6.93, "HSE06": 6.85}, {"member": "polar orthorhombic (Pca2₁), (011)", "note": "A film that we count as having left this phase is 0.57 J/m² lower in r²SCAN+rVV10. Its faces have over 11 μC/cm² of uncancelled charge. Any faces with which it leaves its phase are passed over, so its faces needn't be those that it has at other thicknesses."}, {"member": "polar orthorhombic (Pca2₁), (101)", "note": "A film that we count as having left this phase is 0.17 J/m² lower in r²SCAN+rVV10. Its faces have over 11 μC/cm² of uncancelled charge. Any faces with which it leaves its phase are passed over, so its faces needn't be those that it has at other thicknesses."}, {"member": "polar orthorhombic (Pca2₁), (110)", "r²SCAN+rVV10": 6.1, "one-shot HSE06": 6.85, "HSE06": 6.77}, {"member": "tetragonal (P4₂/nmc), (100)", "note": "It has left its phase, as it was cut."}, {"member": "tetragonal (P4₂/nmc), (112)", "r²SCAN+rVV10": 7.14, "one-shot HSE06": 7.85, "HSE06": 7.82}], "agreement": {"margin": 0.05, "all methods": {"on_each_member's_sign": {"agree": 5, "disagree": 0}, "on_each_pair's_order": {"agree": 10, "disagree": 0}}, "one-shot HSE06 against r²SCAN+rVV10": {"on_each_member's_sign": {"agree": 5, "disagree": 0}, "on_each_pair's_order": {"agree": 10, "disagree": 0}, "mean_difference": 0.734, "mean_absolute_difference_as_percent_of_the_mean_size": 11.0, "mean_absolute_difference_in_changes_between_members_as_percent_of_their_mean_size": 2.7}, "HSE06 against r²SCAN+rVV10": {"on_each_member's_sign": {"agree": 5, "disagree": 0}, "on_each_pair's_order": {"agree": 10, "disagree": 0}, "mean_difference": 0.678, "mean_absolute_difference_as_percent_of_the_mean_size": 10.1, "mean_absolute_difference_in_changes_between_members_as_percent_of_their_mean_size": 2.7}}}, {"quantity": "the mean surface stress, in N/m", "methods_and_checks": ["Single points, in VASP unless another code is named, on r²SCAN+rVV10 structures that the learned potential PET-MAD searched, at 0 K with static nuclei. One-shot HSE06 is HSE06's energy and levels on r²SCAN+rVV10's orbitals, without self-consistency. It hasn't been checked against measurements. A search with twice the effort, from another seed, found a lower form, by over 0.02 J/m², in 0 of 40 bare films that keep their phase. The largest gain was 0.00 J/m², or 0% of their mean surface energy. The records give the forms so found, but a film with no such start may have missed as much."], "members": [{"member": "monoclinic (P2₁/c), (-101)", "r²SCAN+rVV10": 3.56}, {"member": "monoclinic (P2₁/c), (011)", "r²SCAN+rVV10": 2.82}, {"member": "monoclinic (P2₁/c), (110)", "r²SCAN+rVV10": -1.21}, {"member": "polar orthorhombic (Pca2₁), (011)", "note": "A film that we count as having left this phase is 0.57 J/m² lower in r²SCAN+rVV10. Its faces have over 11 μC/cm² of uncancelled charge. Any faces with which it leaves its phase are passed over, so its faces needn't be those that it has at other thicknesses."}, {"member": "polar orthorhombic (Pca2₁), (101)", "note": "A film that we count as having left this phase is 0.17 J/m² lower in r²SCAN+rVV10. Its faces have over 11 μC/cm² of uncancelled charge. Any faces with which it leaves its phase are passed over, so its faces needn't be those that it has at other thicknesses."}, {"member": "polar orthorhombic (Pca2₁), (110)", "r²SCAN+rVV10": -0.87}, {"member": "tetragonal (P4₂/nmc), (100)", "note": "It has left its phase, as it was cut."}, {"member": "tetragonal (P4₂/nmc), (112)", "r²SCAN+rVV10": 2.94}]}, {"quantity": "the vacuum's level beside the polarisation's negative face, over that beside its positive one, in eV", "methods_and_checks": ["Single points, in VASP unless another code is named, on r²SCAN+rVV10 structures that the learned potential PET-MAD searched, at 0 K with static nuclei. One-shot HSE06 is HSE06's energy and levels on r²SCAN+rVV10's orbitals, without self-consistency. It hasn't been checked against measurements. A search with twice the effort, from another seed, found a lower form, by over 0.02 J/m², in 0 of 40 bare films that keep their phase. The largest gain was 0.00 J/m², or 0% of their mean surface energy. The records give the forms so found, but a film with no such start may have missed as much."], "members": [{"member": "polar orthorhombic (Pca2₁), (011)", "note": "A film that we count as having left this phase is 0.57 J/m² lower in r²SCAN+rVV10. Its faces have over 11 μC/cm² of uncancelled charge. Any faces with which it leaves its phase are passed over, so its faces needn't be those that it has at other thicknesses.", "r²SCAN+rVV10": 1.77, "r²SCAN": 1.77, "PBEsol": 1.6, "LDA": 1.61}, {"member": "polar orthorhombic (Pca2₁), (101)", "note": "A film that we count as having left this phase is 0.17 J/m² lower in r²SCAN+rVV10. Its faces have over 11 μC/cm² of uncancelled charge. Any faces with which it leaves its phase are passed over, so its faces needn't be those that it has at other thicknesses.", "r²SCAN+rVV10": 2.02, "r²SCAN": 2.02, "PBEsol": 1.85, "LDA": 1.86}], "agreement": {"margin": 0.05, "all methods": {"on_each_member's_sign": {"agree": 2, "disagree": 0}, "on_each_pair's_order": {"agree": 1, "disagree": 0}}, "r²SCAN against r²SCAN+rVV10": {"on_each_member's_sign": {"agree": 2, "disagree": 0}, "on_each_pair's_order": {"agree": 1, "disagree": 0}, "mean_difference": 0.0, "mean_absolute_difference_as_percent_of_the_mean_size": 0.0, "mean_absolute_difference_in_changes_between_members_as_percent_of_their_mean_size": 0.0}, "PBEsol against r²SCAN+rVV10": {"on_each_member's_sign": {"agree": 2, "disagree": 0}, "on_each_pair's_order": {"agree": 1, "disagree": 0}, "mean_difference": -0.17, "mean_absolute_difference_as_percent_of_the_mean_size": 9.0, "mean_absolute_difference_in_changes_between_members_as_percent_of_their_mean_size": 0.0}, "LDA against r²SCAN+rVV10": {"on_each_member's_sign": {"agree": 2, "disagree": 0}, "on_each_pair's_order": {"agree": 1, "disagree": 0}, "mean_difference": -0.16, "mean_absolute_difference_as_percent_of_the_mean_size": 8.4, "mean_absolute_difference_in_changes_between_members_as_percent_of_their_mean_size": 0.0}}}, {"quantity": "the polar shift in the film's middle, as a percentage of the crystal's", "methods_and_checks": ["Single points, in VASP unless another code is named, on r²SCAN+rVV10 structures that the learned potential PET-MAD searched, at 0 K with static nuclei. One-shot HSE06 is HSE06's energy and levels on r²SCAN+rVV10's orbitals, without self-consistency. It hasn't been checked against measurements. A search with twice the effort, from another seed, found a lower form, by over 0.02 J/m², in 0 of 40 bare films that keep their phase. The largest gain was 0.00 J/m², or 0% of their mean surface energy. The records give the forms so found, but a film with no such start may have missed as much."], "members": [{"member": "polar orthorhombic (Pca2₁), (011)", "note": "A film that we count as having left this phase is 0.57 J/m² lower in r²SCAN+rVV10. Its faces have over 11 μC/cm² of uncancelled charge. Any faces with which it leaves its phase are passed over, so its faces needn't be those that it has at other thicknesses.", "r²SCAN+rVV10": 64.0}, {"member": "polar orthorhombic (Pca2₁), (101)", "note": "A film that we count as having left this phase is 0.17 J/m² lower in r²SCAN+rVV10. Its faces have over 11 μC/cm² of uncancelled charge. Any faces with which it leaves its phase are passed over, so its faces needn't be those that it has at other thicknesses.", "r²SCAN+rVV10": 51.0}, {"member": "polar orthorhombic (Pca2₁), (110)", "r²SCAN+rVV10": 95.0}]}]}